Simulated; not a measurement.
{"material": "amorphous SiO₂/largely crystalline HfO₂ with an oxide layer of 75% B and 25% Pm", "family": "dipole layers between amorphous silica and largely crystalline hafnia", "design": {"dopant": "B", "codopant": "Pm", "share": 25}, "added_cations_1e14_per_cm2": {"B": 5.44, "Pm": 1.81}, "method": "Learned potentials made this structure. NEP89 quenched the two films, and PET-MAD relaxed them, and then, with every mass set to 25 u, melted the middle of the stack at 5000 K, held it at 3200 K for 4.5 ps, cooled it to 1400 K in 9 ps and then to 100 K, and relaxed it. r²SCAN in our DFT code at 500 eV (PAW, Γ point, dipole correction) then relaxed it for up to 12 steps, towards 0.12 eV/Å. Atoms tagged 0 stayed where the potentials put them, and those tagged 2 moved as one body. The undoped stacks' and crystalline oxides' values were calculated beforehand in our DFT code, with the same PAW files. A threshold shift is the vacuum step of a blank, which is the same stack with a layer of HfO₂, less this stack's. The learned potential is poor for open 4f shells, so it melted La in place of Pm, and only the DFT relaxation tells the two apart. There Pm is trivalent, with its 4f electrons held in the core, so their levels are left out of the gap.", "check_against_measurements": "This method missed its check: for six elements, differences between mean shifts were 0.32 V off, where 0.25 was allowed and predicting no change gives 0.44. That supports a large change's direction, and not its size. The other quantities are unchecked. No measured shift was compared for B. No measured shift was compared for Pm.", "limits": "There is no silicon channel, gate metal or fixed charge, and the layer was put at the interface by hand. The potentials have no explicit long-range electrostatics. PET-MAD's energies favour large dipoles more than r²SCAN's do, so it probably exaggerates differences between layers. The slab's free faces can set its gap. The melt's height is fixed by an assumed volume for each oxide, which the added thickness mostly repeats.", "note": "This is one small glass. Its step scatters from glass to glass by 0.6 to 1.2 V, depending on the layer, so only the mean of many is a prediction. A state's shares are as our DFT code divides it among the atoms, and another division would give other shares.", "caution": "Some of these results are doubtful; see the notes after them.", "zero_of_the_shifts": "The blank only adds HfO₂ to HfO₂, which should shift nothing, yet its vacuum step lies 0.26 ± 0.05 V from that of the stack with no layer, for an unknown cause. So the zero of these shifts is unsure by about that much, and those from the blank were mostly more negative than the measured ones.", "threshold_shift_of_all_cells_V": {"mean": -0.311, "standard_error": 0.077, "cells": 128, "mean_from_the_stack_with_no_layer": -0.047}, "r2SCAN": {"vacuum_step_hafnia_less_silica_eV": -2.13, "slab_gap_eV": 3.659, "highest_filled_state_shares": {"O": 0.94, "Si": 0.01, "Hf": 0.01, "Pm": 0.01, "B": 0.02}, "lowest_empty_state_shares": {"O": 0.39, "Si": 0.0, "Hf": 0.61, "Pm": 0.0, "B": 0.0}, "threshold_shift_V": 0.206, "largest_force_left_eV_per_angstrom": 0.414, "dopants": {"B": {"effective_coordination_number": 2.79, "oxygen_bond_angstrom": 1.353, "share_of_its_oxygens_on_Si": 0.31, "share_of_its_oxygens_on_Hf": 0.44}, "Pm": {"effective_coordination_number": 4.45, "oxygen_bond_angstrom": 2.328, "share_of_its_oxygens_on_Si": 0.44, "share_of_its_oxygens_on_Hf": 0.33}}, "Si_O_Si_bridges": 44, "oxygens_on_one_Si": 8, "O_O_bonds": 0}, "structure_from_the_learned_potentials": {"cell_angstrom": [10.5, 10.5, 29.0], "elements": "O O O O O Si O Si O O O O Si O Si O Si O Si O O O O Si O Si Si Si O Si O O O Si O Si Si O Si Si O O Si O O Si O Si O O O O O O O Si Si O O O O Si O O O O O O Si O O Si O O O O Hf O Hf Hf Hf Hf O O O O O O O Hf O O O O O O Hf O Hf Hf O O O O O O Hf O O O O Hf O Hf O O O Hf O Hf O O O O Hf O O O O O Hf Hf Hf O O Hf Hf O O Hf O Hf Hf Hf O O Pm O O O O B O O B B Pm B B O O O B O", "tags": "11101000101010011001111111101001000111111101001000110011101000000100001011211122222121222121112122121111212211212121222222112212221211111211211211111111111111111111", "positions_angstrom": [[4.015, 1.887, 10.352], [2.47, 7.759, 9.996], [5.417, 4.369, 12.273], [7.817, 4.798, 8.097], [0.047, 2.782, 12.917], [1.522, 1.25, 6.346], [5.402, 3.393, 7.84], [4.64, 0.647, 6.477], [6.297, 10.173, 13.122], [2.52, 8.545, 5.526], [4.19, 4.762, 9.858], [1.077, 5.396, 6.827], [4.42, 0.527, 9.562], [9.558, 6.74, 8.058], [8.636, 4.002, 6.941], [9.511, 0.731, 9.099], [3.299, 7.648, 12.775], [3.071, 0.876, 6.232], [10.462, 2.067, 8.7], [1.768, 8.169, 12.5], [3.517, 7.568, 14.36], [7.59, 6.922, 9.637], [4.028, 1.674, 13.107], [9.77, 5.808, 11.668], [9.783, 0.715, 11.644], [1.206, 7.947, 10.994], [5.585, 9.428, 11.905], [1.106, 8.886, 6.243], [8.711, 7.002, 12.02], [4.436, 5.568, 5.845], [0.708, 10.421, 5.783], [0.375, 2.659, 10.157], [4.964, 9.688, 5.844], [10.241, 6.297, 6.639], [1.336, 2.779, 5.74], [6.64, 0.09, 14.662], [4.121, 4.832, 11.484], [8.269, 9.297, 10.585], [3.255, 2.153, 11.78], [9.571, 10.219, 10.38], [4.084, 9.05, 12.417], [9.19, 5.017, 10.343], [2.011, 4.146, 6.373], [0.319, 9.169, 10.442], [1.316, 8.785, 7.87], [4.153, 4.334, 8.325], [1.861, 1.292, 11.833], [5.995, 3.208, 6.316], [0.04, 7.7, 5.861], [4.352, 5.691, 7.466], [0.538, 6.506, 10.974], [7.197, 9.303, 15.492], [7.597, 3.036, 6.21], [9.241, 5.176, 5.971], [3.036, 10.201, 9.423], [0.369, 1.903, 11.625], [7.746, 7.801, 10.973], [9.753, 3.099, 7.682], [6.299, 8.01, 11.632], [5.626, 4.54, 5.451], [3.855, 8.33, 7.765], [4.02, 8.399, 6.135], [4.667, 7.1, 5.399], [5.421, 1.825, 5.712], [1.115, 1.322, 7.891], [5.48, 10.266, 10.528], [2.792, 3.655, 7.726], [5.012, 0.698, 8.062], [2.661, 8.774, 8.787], [3.067, 4.83, 5.331], [2.916, 3.748, 11.865], [8.626, 5.834, 9.027], [2.177, 1.972, 15.774], [9.37, 3.198, 19.363], [2.228, 2.083, 23.668], [4.087, 5.592, 18.056], [4.074, 9.672, 19.545], [5.853, 8.442, 19.705], [7.477, 8.481, 23.241], [2.226, 5.894, 22.146], [0.477, 8.482, 23.243], [0.477, 3.23, 23.243], [7.478, 7.008, 21.853], [9.125, 0.467, 19.98], [0.476, 9.732, 21.658], [2.156, 3.057, 19.595], [0.478, 1.759, 21.853], [5.728, 7.336, 23.667], [0.478, 4.482, 21.66], [5.61, 6.943, 18.337], [9.225, 9.775, 23.614], [1.093, 3.337, 17.251], [1.2, 9.448, 15.542], [7.283, 2.999, 17.977], [9.226, 2.083, 23.667], [9.154, 2.226, 16.114], [3.978, 8.48, 23.244], [7.476, 1.758, 21.853], [5.706, 1.771, 18.358], [5.726, 5.894, 22.145], [7.496, 5.848, 18.13], [5.696, 3.105, 19.874], [5.738, 5.611, 20.021], [1.112, 8.292, 18.645], [2.227, 7.334, 23.669], [3.746, 8.04, 18.529], [5.726, 0.645, 22.142], [9.227, 7.334, 23.668], [5.724, 0.446, 19.975], [2.376, 6.691, 16.174], [3.975, 4.48, 21.662], [0.381, 9.832, 19.554], [7.476, 9.731, 21.657], [2.253, 6.727, 18.098], [3.975, 9.73, 21.66], [3.976, 0.412, 17.958], [2.224, 9.776, 23.617], [2.226, 0.645, 22.144], [0.477, 7.009, 21.854], [9.227, 0.646, 22.142], [5.727, 2.085, 23.668], [5.726, 4.526, 23.619], [7.396, 0.485, 17.98], [9.237, 5.656, 20.019], [7.477, 3.23, 23.243], [3.977, 1.758, 21.854], [2.246, 5.624, 19.961], [3.976, 7.007, 21.857], [7.475, 4.481, 21.66], [2.224, 4.525, 23.62], [7.47, 4.342, 19.511], [9.227, 5.895, 22.144], [7.508, 9.61, 19.48], [0.36, 5.769, 18.066], [4.084, 2.92, 17.878], [2.306, 1.769, 18.012], [3.989, 4.236, 19.526], [9.226, 4.524, 23.616], [2.257, 0.21, 19.956], [9.021, 1.746, 17.987], [5.727, 9.776, 23.616], [0.506, 4.362, 19.492], [9.217, 6.976, 18.266], [3.977, 3.23, 23.244], [3.644, 6.32, 11.962], [9.195, 8.45, 19.61], [3.185, 0.053, 14.605], [7.821, 1.158, 14.52], [7.547, 8.352, 17.688], [9.954, 7.881, 16.474], [10.25, 5.087, 13.045], [0.235, 3.925, 13.632], [0.816, 3.881, 14.875], [5.304, 0.713, 15.362], [3.298, 6.435, 15.203], [1.308, 3.077, 15.9], [5.186, 3.517, 14.376], [8.094, 2.33, 15.23], [6.797, 8.471, 16.482], [0.424, 0.767, 18.087], [7.321, 3.406, 15.073], [3.918, 5.28, 14.99], [0.354, 8.637, 15.993], [5.684, 7.716, 16.461]]}, "structure_after_r2SCAN": {"cell_angstrom": [10.5, 10.5, 29.0], "elements": "O O O O O Si O Si O O O O Si O Si O Si O Si O O O O Si O Si Si Si O Si O O O Si O Si Si O Si Si O O Si O O Si O Si O O O O O O O Si Si O O O O Si O O O O O O Si O O Si O O O O Hf O Hf Hf Hf Hf O O O O O O O Hf O O O O O O Hf O Hf Hf O O O O O O Hf O O O O Hf O Hf O O O Hf O Hf O O O O Hf O O O O O Hf Hf Hf O O Hf Hf O O Hf O Hf Hf Hf O O Pm O O O O B O O B B Pm B B O O O B O", "tags": "11101000101010011001111111101001000111111101001000110011101000000100001011211122222121222121112122121111212211212121222222112212221211111211211211111111111111111111", "positions_angstrom": [[3.992, 1.936, 10.355], [2.5, 7.771, 10.002], [5.643, 4.515, 11.986], [7.817, 4.798, 8.097], [-0.075, 2.944, 12.794], [1.522, 1.25, 6.346], [5.402, 3.393, 7.84], [4.64, 0.647, 6.477], [6.103, 10.384, 13.134], [2.52, 8.545, 5.526], [4.149, 4.807, 9.816], [1.077, 5.396, 6.827], [4.382, 0.574, 9.551], [9.558, 6.74, 8.058], [8.636, 4.002, 6.941], [9.521, 0.75, 9.129], [3.361, 7.675, 12.757], [3.071, 0.876, 6.232], [10.462, 2.067, 8.7], [1.786, 8.034, 12.518], [3.793, 7.384, 14.256], [7.597, 6.961, 9.632], [4.228, 1.857, 13.112], [9.748, 5.888, 11.619], [9.889, 0.734, 11.671], [1.234, 7.944, 10.994], [5.527, 9.519, 11.91], [1.106, 8.886, 6.243], [8.694, 7.069, 12.004], [4.436, 5.568, 5.845], [0.708, 10.421, 5.783], [0.441, 2.666, 10.135], [4.964, 9.688, 5.844], [10.241, 6.297, 6.639], [1.336, 2.779, 5.74], [6.861, 0.453, 14.439], [4.231, 4.948, 11.413], [8.306, 9.351, 10.597], [3.343, 2.286, 11.827], [9.628, 10.246, 10.409], [4.035, 9.147, 12.453], [9.145, 5.021, 10.359], [2.011, 4.146, 6.373], [0.38, 9.207, 10.48], [1.316, 8.785, 7.87], [4.153, 4.334, 8.325], [1.928, 1.484, 11.981], [5.995, 3.208, 6.316], [0.04, 7.7, 5.861], [4.352, 5.691, 7.466], [0.481, 6.556, 10.837], [7.624, 9.709, 15.14], [7.597, 3.036, 6.21], [9.241, 5.176, 5.971], [3.018, 10.219, 9.415], [0.415, 1.974, 11.628], [7.738, 7.867, 10.956], [9.753, 3.099, 7.682], [6.322, 8.143, 11.676], [5.626, 4.54, 5.451], [3.855, 8.33, 7.765], [4.02, 8.399, 6.135], [4.667, 7.1, 5.399], [5.421, 1.825, 5.712], [1.115, 1.322, 7.891], [5.447, 10.322, 10.523], [2.792, 3.655, 7.726], [5.012, 0.698, 8.062], [2.661, 8.774, 8.787], [3.067, 4.83, 5.331], [3.066, 3.884, 11.916], [8.626, 5.834, 9.027], [2.202, 2.046, 15.544], [9.445, 3.318, 18.934], [2.385, 2.231, 23.128], [4.3, 5.676, 17.56], [4.246, 9.771, 18.965], [6.023, 8.581, 19.092], [7.634, 8.629, 22.701], [2.383, 6.043, 21.606], [0.634, 8.63, 22.704], [0.635, 3.379, 22.703], [7.635, 7.156, 21.313], [9.31, 0.593, 19.475], [0.634, 9.881, 21.119], [2.312, 3.176, 19.217], [0.635, 1.908, 21.313], [5.885, 7.484, 23.127], [0.635, 4.63, 21.12], [5.769, 7.054, 17.771], [9.382, 9.923, 23.074], [0.97, 3.271, 17.031], [1.667, 9.492, 15.183], [7.463, 3.153, 17.347], [9.383, 2.231, 23.127], [9.386, 2.154, 15.573], [4.135, 8.629, 22.704], [7.633, 1.906, 21.313], [5.904, 1.885, 17.678], [5.884, 6.042, 21.605], [7.67, 6.047, 17.586], [5.915, 3.257, 19.257], [5.915, 5.779, 19.498], [1.194, 8.301, 18.143], [2.384, 7.482, 23.129], [3.882, 8.137, 17.932], [5.883, 0.793, 21.603], [9.384, 7.482, 23.128], [5.821, 0.591, 19.367], [2.49, 6.23, 15.742], [4.132, 4.629, 21.122], [0.514, 9.869, 19.051], [7.634, 9.88, 21.117], [2.41, 6.762, 17.582], [4.132, 9.879, 21.12], [4.001, 0.405, 17.298], [2.382, 9.924, 23.077], [2.383, 0.794, 21.604], [0.634, 7.157, 21.314], [9.384, 0.794, 21.602], [5.884, 2.233, 23.128], [5.883, 4.674, 23.079], [7.621, 0.642, 17.529], [9.398, 5.803, 19.481], [7.634, 3.378, 22.704], [4.134, 1.907, 21.314], [2.401, 5.741, 19.416], [4.134, 7.155, 21.317], [7.632, 4.63, 21.12], [2.381, 4.674, 23.08], [7.625, 4.493, 18.938], [9.384, 6.043, 21.604], [7.705, 9.745, 18.983], [0.516, 5.82, 17.537], [4.151, 2.935, 17.466], [2.409, 1.8, 17.722], [4.171, 4.318, 19.022], [9.384, 4.672, 23.077], [2.421, 0.332, 19.407], [9.241, 1.881, 17.498], [5.884, 9.924, 23.076], [0.632, 4.445, 18.976], [9.466, 7.135, 17.768], [4.134, 3.378, 22.704], [3.796, 6.443, 11.835], [9.364, 8.549, 19.219], [3.55, 0.353, 14.707], [7.78, 1.64, 13.903], [7.986, 8.595, 17.194], [10.267, 7.997, 15.907], [10.308, 5.255, 12.992], [0.214, 4.063, 13.515], [0.872, 3.969, 14.709], [5.744, 1.191, 15.433], [3.574, 6.15, 14.92], [1.298, 3.106, 15.665], [5.824, 3.646, 13.962], [8.457, 2.64, 14.681], [7.193, 8.799, 16.061], [0.547, 0.753, 17.589], [8.001, 3.875, 14.54], [4.371, 5.099, 14.756], [0.714, 8.737, 15.508], [6.02, 8.139, 16.03]]}, "notes_on_the_results": {"known_limit": "Where our DFT code holds a lanthanide's 4f shell in the core, it uses pslibrary's PAW files with an added f projector. That projector was set by agreement with VASP, so a repeat in VASP isn't wholly independent. "}, "run_times": ["melt and quench of 2 cells with the learned potential PET-MAD, 64 runs (164 atoms): 3,337 to 7,454 s each on 4 vCPUs (AMD EPYC).", "r²SCAN relaxation in our DFT code, 128 runs (164 atoms): 127 to 736 s each on 16 vCPUs (AMD EPYC, Intel Xeon).", "HSE06 single point in our DFT code, 4 runs (164 atoms): 388 to 731 s each on 16 vCPUs (AMD EPYC, Intel Xeon)."]}